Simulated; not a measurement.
{"formula": "Y2In", "space_group": "P6_3/mmc", "property": "optical response and colour of a metal", "method": {"name": "r²SCAN", "program": "dft", "known_error": "In our tests on 21 metals, its reflectance near 633 nm missed the measured one by 4 percentage points in the median, but by 19 to 28 in copper, TiN and AuAl₂, and in an earlier test by 38 in VN."}, "notes": ["The spectrum is that of independent particles, without local fields or spin–orbit coupling. The free electrons' damping isn't calculated, but taken as 0.1 eV. The transitions between bands are smeared by 0.1 eV, and their lifetimes, which would smooth peaks and dips, are left out.", "A reflectance is a flat surface's at normal incidence, and the colour is that of its mirror reflection in daylight. They and ε are means over polarisations. The film is free-standing and has that mean ε, and the sunlight is AM1.5G. The sphere is far smaller than the wavelength, and a value for a range is a mean over photon energy. The dip is the lowest clear local minimum from 390 to 750 nm, and its place is only rough.", "These are the figures of the magnetic order that is given, and can change much with that order. The plasma energy and colour can be far off if the moments are false.", "The lowest plasmon is taken as the first energy at which ε₁ rises through zero with an ε₂ under 2, or under 5 if that zero is sharp. The strongest peak of energy loss can lie far higher. Over 8 eV ε₁ often grazes zero, so the plasmon can be many eV wide, and another zero could have counted. Its energy hasn't been tested against measurement."], "caution": "The crystal's structure or ground state is in some doubt; see the notes after the results.", "values": {"unscreened_plasma_energy_of_free_electrons_eV": 2.65, "least_unscreened_plasma_energy_over_polarisations_eV": 2.34, "polarisation_of_plasmon_and_onset": "along c", "lowest_plasmon_eV": 12.77, "interband_onset_eV": null, "reflectance_percent": {"450 nm": 42, "550 nm": 44, "633 nm": 48, "650 nm": 49}, "permittivity_at_633_nm": {"ε1": 0.26, "ε2": 15}, "dip_in_reflectance": {"wavelength_nm": 420, "reflectance_percent": 39}, "interband_ε2": {"0.5 eV": 22, "0.75 eV": 19, "1 eV": 27, "1.25 eV": 29, "1.5 eV": 22, "2 eV": 15, "3 eV": 11, "5 eV": 5.8}, "colour_CIELAB": {"L*": 73, "a*": 3, "b*": 4, "C*": 5}, "sunlight_absorbed_by_an_opaque_piece_percent": 50, "daylight_through_a_10_nm_film_percent": 33, "width_of_hyperbolic_range_eV": 0.0, "absorption_of_a_small_sphere_in_water_um2_per_um3": {"400 to 700 nm": 18, "700 to 1350 nm": 5.6}, "mean_interband_ε2_from_800_to_2500_nm": 24}, "structure": {"cell": {"a": 5.39, "c": 6.775}, "sites": [["Y", "2a", 0, 0, 0], ["Y", "2c", "1/3", "2/3", 0.25], ["In", "2d", "1/3", "2/3", 0.75]], "relaxed_in": "r²SCAN", "starting_structure": "a measured one from the Crystallography Open Database"}, "ground_state": {"method": "r²SCAN", "program": "dft", "energy_above_hull_meV_per_atom": 0, "magnetic_order": "ferromagnetic"}, "notes_on_the_results": {"notes": ["The free electrons' plasma energy is 2.65 eV (2.3 across c and 3.2 along c). The plasmon is given for light polarised along c, where the crystal conducts best. That polarisation's ε₁ first rises through zero at 0.71 eV, but with an ε₂ of 21 that is too damped to count as a plasmon. The lowest zero that is sharp, or has little loss, is the plasmon at 12.77 eV.", "Up to 8 eV, the mean ε₂ of the transitions between bands has local peaks of 30 at 1.2 eV and 6.5 at 6.1 eV. For light polarised along c, the ε₂ of the transitions between bands is already over 1 at 0.3 eV, the lowest energy that is looked at, so no onset is given. A clear window, in which it stays under 1 just above the plasmon, is looked for only where the plasmon lies under 5 eV.", "At 633 nm, depending on the polarisation, it reflects 50% across c and 45% along c, a contrast of 5 points.", "The absorption of a small sphere of it in water has no strong, clear peak between 0.5 and 5 eV, but rises to 93 μm² per μm³ by 5 eV. The sphere's plasmon needs ε₁ near −3.5 and a small ε₂.", "From 1.10 eV to 1.73 eV, ε₁ is negative for one polarisation and positive for another, and that is the widest of several such stretches. But to count as hyperbolic it has to be larger in size than ε₂ in both, and no such range is 0.05 eV wide. Within that stretch it comes nearest at 1.32 eV, where ε is 6.4 + 30i across c and −3.5 + 20i along c.", "The remaining notes are on the crystal's structure and ground state.", "DFT often gives a metal weak moments that the real one lacks, so this one's may not be real."]}, "run_times": {"this_property": ["r²SCAN single point with independent-particle optics (6 atoms, 1,152 k-points, 67 empty bands, spin-polarised): 36 min on 4 vCPUs (AMD EPYC)."]}}